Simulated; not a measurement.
{"material": "amorphous Hf₇₀Sc₁₈Al₁₂ oxynitride with 50% N", "nominal_atomic_percent": {"Al": 4.84, "Hf": 28.23, "N": 29.84, "O": 29.84, "Sc": 7.26}, "how_its_cells_were_made": "The learned potential PET-MAD-S 1.6 cooled 6 melts of about 101 atoms (starting temperature 4400 to 4500 K) at 96 to 290 K/ps, with its pressure corrected to DFT's, to 45% of their starting temperature, and then to 300 K in a few ps. VASP, in r²SCAN+rVV10 without spin, then relaxed each glass's atoms and volume at 0 K. Springs kept the hot anions from pairing. So fast a quench leaves more disorder than a real glass has, and the composition may really crystallise or unmix.", "cell": "Number 3 of 6. One cell's values scatter about the glass's.", "atoms_in_the_cell": {"Al": 5, "Hf": 29, "N": 31, "O": 31, "Sc": 8}, "structure": {"method": "A learned potential's quench, last relaxed in r²SCAN+rVV10 by our DFT code.", "cubic_cell_side_angstrom": 10.866, "positions_angstrom": {"Al": [[1.04, 8.76, 2.32], [0.16, 0.14, 0.03], [0.81, 5.68, 3.07], [7.43, 1.66, 1.83], [5.46, 10.11, 1.46]], "Hf": [[6.34, 7.0, 1.39], [4.43, 7.55, 3.87], [4.78, 4.14, 6.6], [8.54, 6.45, 9.55], [2.09, 7.01, 5.44], [2.83, 2.78, 0.3], [3.48, 4.45, 3.34], [7.44, 9.76, 9.49], [5.5, 1.66, 9.58], [6.86, 9.62, 3.96], [2.32, 4.86, 8.09], [2.18, 1.66, 8.28], [1.82, 10.41, 5.8], [3.17, 10.0, 10.55], [8.91, 2.58, 4.36], [9.47, 8.98, 6.12], [0.23, 4.7, 10.36], [0.28, 2.98, 2.13], [2.67, 6.63, 0.82], [2.43, 0.67, 2.76], [5.51, 4.82, 9.71], [6.8, 6.98, 6.78], [10.33, 5.54, 6.66], [10.08, 10.71, 3.28], [8.49, 4.66, 1.6], [7.4, 0.76, 6.71], [8.96, 2.0, 9.99], [7.8, 3.84, 7.32], [1.04, 8.22, 8.78]], "N": [[4.65, 6.45, 0.13], [5.94, 3.15, 8.2], [4.79, 3.51, 4.56], [9.73, 5.0, 8.58], [1.78, 3.52, 9.51], [6.43, 0.34, 2.62], [7.46, 3.25, 2.85], [0.86, 1.19, 6.69], [5.37, 9.65, 10.5], [3.24, 8.7, 5.25], [9.84, 3.34, 0.49], [7.72, 6.2, 2.75], [6.57, 5.13, 6.02], [8.9, 9.08, 4.04], [8.86, 7.09, 6.33], [3.08, 3.04, 7.11], [8.46, 10.0, 7.49], [2.33, 8.58, 1.01], [5.96, 10.83, 5.37], [10.81, 7.27, 2.4], [1.27, 1.39, 1.17], [2.57, 6.57, 3.17], [0.49, 9.21, 6.91], [4.24, 5.51, 8.27], [10.54, 9.88, 1.45], [8.64, 2.0, 7.98], [5.57, 8.59, 2.53], [3.45, 1.17, 9.93], [1.18, 10.09, 3.72], [7.12, 1.66, 10.86], [1.55, 4.59, 1.28]], "O": [[3.06, 8.52, 9.12], [7.23, 2.53, 5.59], [0.24, 6.36, 4.81], [7.19, 5.38, 0.1], [9.17, 10.78, 10.11], [5.19, 8.07, 7.38], [5.1, 5.78, 2.91], [3.59, 5.73, 5.46], [10.04, 7.98, 9.54], [4.75, 3.34, 10.78], [9.27, 4.09, 5.72], [1.57, 4.08, 3.85], [1.52, 6.36, 9.91], [3.09, 1.1, 4.62], [6.17, 0.14, 8.3], [7.75, 8.18, 0.38], [0.12, 1.42, 9.49], [9.18, 1.46, 2.39], [7.19, 7.89, 8.8], [3.81, 10.72, 1.66], [9.67, 6.01, 0.34], [1.32, 6.66, 7.34], [0.14, 1.93, 3.96], [1.02, 4.33, 6.54], [1.17, 10.07, 9.73], [10.03, 4.57, 3.0], [3.45, 2.6, 2.35], [3.18, 10.84, 7.29], [6.16, 7.91, 5.01], [7.11, 5.5, 8.44], [8.92, 0.65, 5.11]], "Sc": [[6.5, 4.74, 4.01], [1.63, 2.74, 5.48], [9.3, 6.98, 3.8], [10.27, 0.4, 7.9], [5.23, 1.56, 4.16], [9.75, 8.11, 0.8], [4.65, 9.72, 6.55], [4.85, 7.78, 9.29]]}}, "density": {"method": "The volume that VASP's r²SCAN+rVV10 gave after the learned potential's quench.", "known_error": "It was 4% from the measured density (root mean square) in 45 oxide glasses and dense films.", "g_per_cm3": 8.54}, "thermal_conductivity": {"method": "Calculated by the harmonic theory of Allen and Feldman, in r²SCAN+rVV10 without spin, by our plane-wave PAW DFT code. That relaxed the cell's atoms again at its volume, to 0.003 eV/Å, and found its force constants by perturbation theory, at 500 eV and Γ. They were interpolated to 4×4×4 wavevectors, with the long-ranged forces of the Born charges. A mode's diffusivity sums its couplings to the others by the heat flux, and we gave that sum's delta function a Gaussian's standard deviation of 1.1 meV, which is four spacings of the lower half of the modes. The modes have Bose–Einstein statistics, and the structure is frozen at every temperature. Anharmonicity, the long free paths of sound waves, any electrons' heat and a film's interfaces are left out.", "known_error": "It usually reads low, and it failed its check on films. For about 55 bulk oxide glasses at room temperature, it gave a median 0.8 of the measured value, and 0.65 to 1.1 for eight in ten. About a quarter of those were measured as diffusivities, which we multiplied by our own heat capacities. For 19 oxide and nitride films the median was 0.8 too, but that range was 0.5 to 1.6, and it predicted the changes between one laboratory's films no better than assuming none. In–Zn and In–Ga–Zn oxides read 0.45 to 0.75, and no oxide of Hf or Zr could be checked. Other temperatures are nearly unchecked, and the cold values can be much lower still, as Si₃N₄'s was at 100 K.", "at_300_k_w_per_m_k": 0.853, "along_x_y_and_z_at_300_k_w_per_m_k": [0.879, 0.825, 0.854], "by_temperature_w_per_m_k": {"100 K": 0.417, "150 K": 0.572, "200 K": 0.694, "250 K": 0.786, "300 K": 0.853, "400 K": 0.938, "500 K": 0.985, "600 K": 1.01}}, "dielectric_response": {"method": "Perturbation theory in r²SCAN+rVV10 by our DFT code, on a shifted 2×2×2 mesh, with the ions' part from the harmonic modes at Γ. One soft mode can dominate that part in a cell.", "known_error": "These weren't themselves checked against measurements. In 356 oxide cells both constants were a median 2% above those of a method in VASP, whose static constant erred by about 25% against measured oxides. That one was 1.6 to 1.8 times too high for five of nine films with much La or Zr, and only 0.4 to 0.6 of the four highest measured constants, those of Nb₂O₅, SrTa₂O₆, LaLuO₃ and a bismuth borate.", "electronic_dielectric_constant": 5.89, "static_dielectric_constant": 29.5, "mean_born_charges_e": {"Al": 2.95, "Hf": 4.85, "N": -3.29, "O": -2.7, "Sc": 3.77}}, "notes_on_the_results": {"remarks": ["1 of the 6 melts showed Bragg peaks at first, and ended amorphous only when cooled again, faster."]}, "run_times": ["r²SCAN+rVV10 relaxation, perturbation theory with a field and Allen–Feldman sums in our DFT code (104 atoms): 867 s on 16 vCPUs (AMD EPYC)."]}